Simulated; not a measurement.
{"formula": "BaAl2TiO6", "space_group": "C2/c", "property": "relaxed structure and formation energy", "method": {"name": "r²SCAN", "program": "dft", "known_error": "On oxides and halides in our tests, it missed measured formation enthalpies by 0.07 eV per atom and volumes by 1% on average. Its competing phases and elements may have used any of our builds. Put on one zero, their energies agreed within 0.13 meV per atom in nine of ten, but about one magnetic run in fifty ended in another state."}, "notes": ["A learned potential took the relaxation's first steps, and DFT finished it. No distortion of lower symmetry was looked for, except any that an order of spins or orbitals brings, so the crystal may be unstable against one.", "The hull is built from a list of measured and predicted phases of these elements, in the same method. Most of those were relaxed by a learned potential and then loosely by DFT, which in a few left the potential's cell as it was.", "In our tests the cohesive energies of 22 transition metals missed by 0.4 eV per atom on average, and a compound carries its elements' errors in proportion.", "A label such as O1 counts that element's sites, in the structure's order.", "The formation energy is relative to bcc Ba, fcc Al, ω-Ti (lower in r²SCAN than its usual form) and O₂ molecules.", "Our list of phases has no other structure of this formula, so none was compared.", "In a wide-gap oxide of Ti, V, Nb, Ta, Mo or W, the gap in r²SCAN is typically 0 to 15% below the measured edge of absorption, by our tests."], "values": {"formation_energy_eV_per_atom": -3.246, "energy_above_hull_meV_per_atom": 114, "cohesive_energy_eV_per_atom": 6.34, "band_gap_eV": 4.62, "gap_is_direct": false, "least_direct_gap_eV": 4.64, "density_g_per_cm3": 3.97, "volume_Å3_per_atom": 14.04, "magnetic_order": "none", "dimensions_of_bonding": 3, "is_polar": false, "nearest_neighbours_Å": {"Ti–O": 1.81, "Al–O": 1.82, "Ba–O": 2.67}, "neighbours": {"Ba": "8 O (6 at 2.67 to 2.72 and 2 at 3.12 Å)", "Al": "5 O at 1.82 to 1.95 Å [AlO₅ trigonal bipyramid]", "Ti": "4 O (2 at 1.81 and 2 at 1.83 Å) [TiO₄ tetrahedron, angles 95 to 122°]", "O1": "1 Ti at 1.81 Å, 1 Al at 1.82 Å (Ti–O–Al 142°) and 1 Ba at 2.69 Å", "O2": "3 Al (1 at 1.82, 1 at 1.86 and 1 at 1.95 Å) and 1 Ba at 3.12 Å", "O3": "1 Ti at 1.83 Å, 1 Al at 1.85 Å (Ti–O–Al 138°) and 2 Ba at 2.67 and 2.72 Å"}, "shortest_distances_of_other_pairs_Å": {"Al–Al": 2.74, "Ba–Ti": 3.32, "Al–Ti": 3.43, "Ba–Al": 3.68, "Ba–Ba": 3.97}, "lowest_mixture_of_other_formulas": [{"formula": "Ba7Al64O103", "space_group": "P-62m", "share_of_atoms": 0.544, "formation_energy_eV_per_atom": -3.324, "structure_is_from": "the Materials Project"}, {"formula": "BaTiO3", "space_group": "R3m", "share_of_atoms": 0.342, "formation_energy_eV_per_atom": -3.408, "structure_is_from": "the Materials Project"}, {"formula": "Ba4Ti13O30", "space_group": "Cmce", "share_of_atoms": 0.114, "formation_energy_eV_per_atom": -3.389, "structure_is_from": "the Materials Project"}], "energy_above_that_mixture_meV_per_atom": 114}, "structure": {"cell": {"a": 8.602, "b": 11.494, "c": 6.236, "beta": 114.41}, "sites": [["Ba", "4e", 0, 0.1068, 0.25], ["Al", "8f", 0.122, 0.4285, 0.1552], ["Ti", "4e", 0, 0.7935, 0.25], ["O", "8f", 0.0772, 0.2829, 0.0277], ["O", "8f", 0.1206, 0.4598, 0.447], ["O", "8f", 0.1457, 0.0987, 0.7201]], "relaxed_in": "r²SCAN", "before_relaxation": {"source": "a calculated one from the Alexandria database", "space_group": "C2/c", "cell": {"a": 8.708, "b": 11.605, "c": 6.29, "beta": 114.27}, "sites": [["Ba", "4e", 0, 0.1072, 0.25], ["Al", "8f", 0.1218, 0.4283, 0.1543], ["Ti", "4e", 0, 0.794, 0.25], ["O", "8f", 0.0765, 0.2828, 0.0266], ["O", "8f", 0.1201, 0.4598, 0.4463], ["O", "8f", 0.1465, 0.0987, 0.7214]]}}, "notes_on_the_results": {"notes": ["Through its 8 O, Ba shares edges with 2 Ba, 4 Al and 3 Ti, and corners with 4 Al. Through its 5 O, Al shares edges with 2 Ba and 2 Al, and corners with 2 Ba, 2 Al (Al–O–Al 146°) and 2 Ti. Through its 4 O, Ti shares edges with 3 Ba, and corners with 4 Al.", "No moments survive from a start with parallel spins.", "The band gap is indirect, from Γ to a point near k = (0.19, 0, 0.38). The least direct gap lies at Γ. Here k is in the reciprocal axes of the conventional cell."]}, "run_times": {"relaxation_and_ground_state": ["The learned potential PET-MAD, first guess at the structure, which DFT may not use (20 atoms): 15 s on 4 vCPUs (Intel Xeon).", "r²SCAN single point (20 atoms, 36 k-points, spin-polarised): 17 s on 4 vCPUs (AMD EPYC).", "r²SCAN single point (20 atoms, 150 k-points): 9 s on 16 vCPUs (AMD EPYC).", "r²SCAN relaxation (20 atoms, 36 k-points, 5 steps): 7 s on 16 vCPUs (AMD EPYC).", "r²SCAN single point with band energies (20 atoms, 36 k-points, bands at 77 k-points): 12 s on 16 vCPUs (AMD EPYC).", "r²SCAN single point with band energies (20 atoms, 36 k-points, bands at 16 k-points): 14 s on 4 vCPUs (AMD EPYC).", "Together these used 11 vCPU-minutes."]}}